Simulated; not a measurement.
{"material": "amorphous SiO₂/largely crystalline HfO₂ with an oxide layer of 75% Y and 25% Gd", "family": "dipole layers between amorphous silica and largely crystalline hafnia", "design": {"dopant": "Y", "codopant": "Gd", "share": 25}, "added_cations_1e14_per_cm2": {"Gd": 1.81, "Y": 5.44}, "method": "Learned potentials made this structure. NEP89 quenched the two films, and PET-MAD relaxed them, and then, with every mass set to 25 u, melted the middle of the stack at 5000 K, held it at 3200 K for 4.5 ps, cooled it to 1400 K in 9 ps and then to 100 K, and relaxed it. r²SCAN in VASP at 420 eV (PAW, Γ point, dipole correction) then relaxed it for up to 12 steps, towards 0.12 eV/Å. Atoms tagged 0 stayed where the potentials put them, and those tagged 2 moved as one body. A threshold shift is the vacuum step of a blank, which is the same stack with a layer of HfO₂, less this stack's. The learned potential is poor for open 4f shells, so it melted Y in place of Gd, and only the DFT relaxation tells the two apart. There Gd is trivalent, with its 4f electrons held in the core, so their levels are left out of the gap. Our DFT code has no PAW file of Eu, Gd or Yb with 4f in the core, so VASP calculated these cells. The undoped ones are our DFT code's.", "check_against_measurements": "This method missed its check: for six elements, differences between mean shifts were 0.32 V off, where 0.25 was allowed and predicting no change gives 0.44. That supports a large change's direction, and not its size. The other quantities are unchecked. Measured with Gd alone, in other stacks: about −0.35 V from a cap of unknown dose, though +0.11 V without the gate's silicon overlayer (Caraveo-Frescas et al., Applied Physics Letters, 2012). Measured with Y alone, in other stacks: −0.14 V for 0.1 nm of its oxide, and −0.22 V for 0.7 nm (Zheng et al., IEEE Transactions on Electron Devices, 2022).", "limits": "There is no silicon channel, gate metal or fixed charge, and the layer was put at the interface by hand. The potentials have no explicit long-range electrostatics. PET-MAD's energies favour large dipoles more than r²SCAN's do, so it probably exaggerates differences between layers. The slab's free faces can set its gap. The melt's height is fixed by an assumed volume for each oxide, which the added thickness mostly repeats.", "note": "This is one small glass. Its step scatters from glass to glass by 0.6 to 1.2 V, depending on the layer, so only the mean of many is a prediction. A state's shares are of its weight inside VASP's PAW spheres, and another division would give other shares.", "zero_of_the_shifts": "The blank only adds HfO₂ to HfO₂, which should shift nothing, yet its vacuum step lies 0.26 ± 0.05 V from that of the stack with no layer, for an unknown cause. So the zero of these shifts is unsure by about that much, and those from the blank were mostly more negative than the measured ones.", "threshold_shift_of_all_cells_V": {"mean": -0.417, "standard_error": 0.066, "cells": 128, "mean_from_the_stack_with_no_layer": -0.152}, "r2SCAN": {"vacuum_step_hafnia_less_silica_eV": -1.992, "slab_gap_eV": 4.107, "highest_filled_state_shares": {"Si": 0.0, "O": 0.95, "Hf": 0.0, "Y": 0.04, "Gd": 0.01}, "lowest_empty_state_shares": {"Si": 0.0, "O": 0.14, "Hf": 0.86, "Y": 0.0, "Gd": 0.0}, "threshold_shift_V": 0.079, "largest_force_left_eV_per_angstrom": 0.054, "dopants": {"Gd": {"effective_coordination_number": 5.85, "oxygen_bond_angstrom": 2.328, "share_of_its_oxygens_on_Si": 0.33, "share_of_its_oxygens_on_Hf": 0.67}, "Y": {"effective_coordination_number": 4.98, "oxygen_bond_angstrom": 2.249, "share_of_its_oxygens_on_Si": 0.43, "share_of_its_oxygens_on_Hf": 0.52}}, "Si_O_Si_bridges": 43, "oxygens_on_one_Si": 10, "O_O_bonds": 0}, "structure_from_the_learned_potentials": {"cell_angstrom": [10.5, 10.5, 29.0], "elements": "Si Si O O O O Si Si O Si Si Si O O Si O O O O O Si Si Si O Si Si O O Si Si O Si O O O O O Si Si O O O O O O O O O O O Si O Si O O O Si O O O Si O O O O O O O O Si Si O O O O O O O O Hf Hf O Hf Hf O O Hf O O Hf Hf O O O Hf O O O O O O O Hf O O Hf Hf Hf Hf O O Hf Hf O O O Hf Hf O O O O O O Hf O O Hf Hf O O O O Hf O O Hf O O O Hf O Hf O O O O Y O Y O O O Y Y Y O O Gd Y Gd O O O", "tags": "01010001011101111101010101100000111011110001101110110101101000011001101012222211222222211221121212121111111222211221222111212212121221111122111111111111111111111111", "positions_angstrom": [[0.085, 1.847, 6.151], [0.942, 7.952, 9.05], [5.733, 1.923, 8.813], [3.778, 3.763, 12.304], [9.48, 2.924, 5.519], [9.494, 8.159, 6.09], [8.336, 3.964, 6.146], [10.029, 8.367, 11.504], [6.788, 7.422, 5.861], [3.237, 4.387, 10.953], [6.814, 2.034, 10.103], [3.438, 9.609, 12.907], [6.843, 3.628, 5.572], [3.803, 5.888, 10.756], [4.485, 7.306, 11.091], [2.808, 5.598, 15.351], [5.766, 7.007, 12.085], [0.869, 8.46, 10.58], [8.656, 5.58, 6.042], [5.012, 2.868, 16.482], [0.212, 9.227, 6.442], [0.384, 3.559, 11.201], [4.4, 2.756, 8.418], [0.935, 2.338, 12.09], [8.275, 7.118, 6.522], [8.888, 6.846, 9.429], [8.773, 8.019, 10.519], [4.267, 8.167, 5.079], [3.259, 9.254, 5.829], [3.869, 7.798, 8.198], [1.657, 8.867, 5.718], [5.261, 3.991, 5.833], [7.37, 0.336, 13.882], [8.31, 5.472, 9.999], [2.564, 2.062, 14.436], [4.216, 2.88, 5.208], [2.458, 0.303, 12.401], [9.113, 6.225, 13.45], [8.119, 4.559, 11.303], [3.635, 3.423, 9.675], [1.594, 2.156, 5.601], [10.28, 0.24, 5.954], [2.362, 7.375, 8.626], [4.753, 7.928, 9.585], [2.794, 9.095, 14.32], [8.092, 7.309, 8.143], [8.27, 1.737, 9.416], [3.528, 8.344, 11.892], [6.987, 3.504, 10.858], [3.715, 9.208, 7.4], [6.106, 0.86, 12.983], [7.819, 5.534, 12.592], [5.203, 6.975, 5.758], [0.511, 0.774, 14.24], [8.313, 3.641, 7.727], [10.126, 7.058, 12.509], [6.363, 6.647, 13.579], [0.012, 2.103, 7.752], [10.428, 6.683, 8.939], [4.516, 6.73, 7.198], [3.172, 1.799, 5.878], [5.078, 5.465, 5.133], [3.427, 1.845, 7.489], [4.935, 10.228, 13.049], [10.269, 3.396, 9.725], [3.462, 0.288, 5.322], [4.916, 3.97, 7.445], [5.607, 7.697, 14.633], [6.422, 1.105, 11.382], [9.313, 2.744, 8.62], [1.612, 1.426, 13.234], [0.502, 9.185, 8.06], [7.997, 4.32, 18.379], [4.269, 4.281, 22.108], [1.792, 2.525, 23.866], [4.601, 6.03, 23.92], [9.851, 2.523, 23.92], [1.793, 6.028, 23.866], [5.42, 5.976, 16.993], [9.364, 6.025, 18.476], [3.158, 9.527, 22.393], [7.041, 9.529, 23.864], [5.746, 7.776, 23.494], [0.495, 4.273, 23.495], [4.269, 0.778, 22.109], [1.741, 7.778, 21.907], [0.494, 7.774, 23.494], [0.216, 2.511, 19.934], [5.15, 3.857, 19.139], [0.497, 0.774, 23.496], [8.409, 9.526, 22.393], [3.229, 7.615, 18.24], [5.678, 6.247, 19.864], [9.521, 0.775, 22.108], [3.998, 2.518, 18.196], [6.992, 7.774, 21.907], [5.602, 9.53, 20.216], [1.792, 9.526, 23.866], [0.447, 9.365, 19.33], [7.043, 6.029, 23.867], [0.026, 4.206, 17.959], [2.838, 9.55, 20.132], [6.824, 4.491, 19.94], [6.008, 5.204, 14.314], [0.127, 1.043, 17.888], [1.573, 7.609, 19.579], [1.414, 4.196, 19.75], [3.158, 6.03, 22.393], [5.744, 0.776, 23.495], [4.6, 9.527, 23.92], [7.039, 2.526, 23.865], [4.253, 9.585, 18.568], [9.558, 9.706, 17.772], [9.852, 6.024, 23.918], [1.741, 4.277, 21.91], [8.024, 9.707, 16.231], [8.408, 2.524, 22.394], [8.409, 6.025, 22.392], [4.598, 2.53, 23.921], [8.164, 9.566, 20.323], [2.837, 2.483, 20.146], [8.495, 7.93, 18.359], [9.519, 4.272, 22.109], [7.842, 2.529, 20.172], [3.159, 2.529, 22.393], [6.991, 0.776, 21.908], [8.11, 2.542, 16.46], [5.744, 4.278, 23.496], [9.193, 2.517, 18.331], [6.989, 4.278, 21.91], [8.16, 6.108, 20.241], [1.741, 0.779, 21.908], [9.52, 7.776, 22.106], [6.916, 7.962, 19.79], [5.373, 0.971, 18.501], [2.874, 5.939, 20.226], [6.889, 0.604, 19.874], [2.76, 4.268, 18.112], [4.27, 7.779, 22.106], [9.851, 9.524, 23.919], [1.411, 0.779, 19.661], [0.342, 5.954, 20.024], [4.208, 5.788, 18.57], [5.892, 8.43, 18.052], [2.722, 0.867, 18.078], [8.456, 6.014, 16.614], [8.156, 0.7, 18.325], [9.331, 9.94, 14.331], [9.954, 5.383, 14.489], [6.962, 4.439, 16.242], [0.2, 9.401, 16.186], [7.948, 7.273, 14.09], [9.516, 4.026, 11.949], [1.993, 0.16, 15.896], [0.855, 5.365, 16.124], [3.754, 7.591, 15.672], [3.95, 9.683, 16.576], [0.618, 6.918, 17.742], [6.61, 1.064, 15.97], [4.132, 3.702, 14.344], [7.127, 7.725, 16.369], [9.761, 9.663, 12.325], [1.609, 4.583, 11.019], [5.675, 2.08, 13.987]]}, "structure_after_r2SCAN": {"cell_angstrom": [10.5, 10.5, 29.0], "elements": "Si Si O O O O Si Si O Si Si Si O O Si O O O O O Si Si Si O Si Si O O Si Si O Si O O O O O Si Si O O O O O O O O O O O Si O Si O O O Si O O O Si O O O O O O O O Si Si O O O O O O O O Hf Hf O Hf Hf O O Hf O O Hf Hf O O O Hf O O O O O O O Hf O O Hf Hf Hf Hf O O Hf Hf O O O Hf Hf O O O O O O Hf O O Hf Hf O O O O Hf O O Hf O O O Hf O Hf O O O O Y O Y O O O Y Y Y O O Gd Y Gd O O O", "tags": "01010001011101111101010101100000111011110001101110110101101000011001101012222211222222211221121212121111111222211221222111212212121221111122111111111111111111111111", "positions_angstrom": [[0.085, 1.847, 6.151], [0.943, 7.962, 9.054], [5.733, 1.923, 8.813], [3.715, 3.825, 12.256], [9.48, 2.924, 5.519], [9.494, 8.159, 6.09], [8.336, 3.964, 6.146], [9.98, 8.469, 11.476], [6.788, 7.422, 5.861], [3.215, 4.435, 10.886], [6.812, 2.041, 10.087], [3.295, 9.622, 12.814], [6.843, 3.628, 5.572], [3.816, 5.916, 10.672], [4.461, 7.344, 11.023], [2.64, 5.618, 15.265], [5.754, 7.063, 11.98], [0.843, 8.489, 10.583], [8.656, 5.58, 6.042], [4.736, 2.921, 16.421], [0.212, 9.227, 6.442], [0.371, 3.654, 11.149], [4.4, 2.756, 8.418], [0.908, 2.403, 11.99], [8.275, 7.118, 6.522], [8.887, 6.848, 9.422], [8.749, 8.015, 10.515], [4.267, 8.167, 5.079], [3.259, 9.254, 5.829], [3.869, 7.798, 8.198], [1.657, 8.867, 5.718], [5.261, 3.991, 5.833], [7.192, 0.336, 13.83], [8.287, 5.478, 9.975], [2.463, 2.045, 14.329], [4.216, 2.88, 5.208], [2.285, 0.283, 12.288], [9.02, 6.329, 13.434], [8.109, 4.593, 11.29], [3.618, 3.428, 9.659], [1.594, 2.156, 5.601], [10.28, 0.24, 5.954], [2.362, 7.375, 8.626], [4.767, 7.983, 9.553], [2.623, 9.104, 14.214], [8.092, 7.309, 8.143], [8.28, 1.735, 9.43], [3.472, 8.348, 11.828], [7.011, 3.496, 10.872], [3.715, 9.208, 7.4], [5.958, 0.91, 12.927], [7.776, 5.59, 12.556], [5.203, 6.975, 5.758], [0.354, 0.848, 14.134], [8.313, 3.641, 7.727], [10.056, 7.245, 12.599], [6.254, 6.688, 13.483], [0.012, 2.103, 7.752], [10.432, 6.686, 8.958], [4.516, 6.73, 7.198], [3.172, 1.799, 5.878], [5.078, 5.465, 5.133], [3.427, 1.845, 7.489], [4.754, 10.316, 12.99], [10.229, 3.47, 9.699], [3.462, 0.288, 5.322], [4.916, 3.97, 7.445], [5.409, 7.726, 14.488], [6.336, 1.126, 11.348], [9.313, 2.744, 8.62], [1.492, 1.438, 13.125], [0.502, 9.185, 8.06], [7.685, 4.361, 18.283], [3.884, 4.328, 21.964], [1.407, 2.572, 23.722], [4.216, 6.078, 23.776], [9.466, 2.57, 23.776], [1.407, 6.075, 23.722], [5.115, 6.03, 16.887], [9.059, 6.057, 18.363], [2.773, 9.574, 22.249], [6.656, 9.576, 23.72], [5.361, 7.824, 23.35], [0.11, 4.32, 23.351], [3.884, 0.826, 21.965], [1.356, 7.825, 21.763], [0.109, 7.821, 23.35], [-0.11, 2.561, 19.856], [4.794, 3.92, 19.036], [0.112, 0.821, 23.352], [8.024, 9.573, 22.248], [2.949, 7.676, 18.131], [5.36, 6.305, 19.7], [9.136, 0.822, 21.964], [3.676, 2.562, 18.086], [6.606, 7.821, 21.763], [5.275, 9.559, 20.09], [1.407, 9.573, 23.722], [0.154, 9.394, 19.211], [6.658, 6.076, 23.723], [-0.291, 4.233, 17.9], [2.518, 9.621, 20.018], [6.479, 4.55, 19.805], [5.888, 5.253, 14.219], [-0.208, 1.092, 17.852], [1.257, 7.642, 19.437], [1.07, 4.236, 19.629], [2.773, 6.077, 22.249], [5.359, 0.824, 23.351], [4.215, 9.574, 23.776], [6.654, 2.573, 23.72], [3.957, 9.626, 18.469], [9.292, 9.77, 17.655], [9.467, 6.071, 23.774], [1.356, 4.324, 21.766], [7.852, 9.746, 16.124], [8.023, 2.571, 22.25], [8.024, 6.072, 22.248], [4.213, 2.577, 23.777], [7.821, 9.613, 20.199], [2.495, 2.535, 20.01], [8.243, 7.971, 18.265], [9.134, 4.32, 21.965], [7.494, 2.567, 20.051], [2.773, 2.576, 22.248], [6.606, 0.823, 21.764], [7.866, 2.586, 16.393], [5.358, 4.325, 23.352], [8.862, 2.555, 18.264], [6.604, 4.325, 21.766], [7.821, 6.146, 20.115], [1.356, 0.826, 21.764], [9.134, 7.823, 21.962], [6.613, 8.002, 19.653], [5.023, 1.04, 18.445], [2.539, 5.971, 20.083], [6.554, 0.641, 19.745], [2.416, 4.307, 17.957], [3.885, 7.826, 21.962], [9.466, 9.571, 23.775], [1.092, 0.823, 19.537], [0.012, 6.006, 19.911], [3.885, 5.82, 18.439], [5.635, 8.517, 17.935], [2.41, 0.904, 17.948], [8.182, 6.031, 16.52], [7.813, 0.735, 18.198], [9.169, 9.989, 14.215], [9.83, 5.468, 14.481], [6.704, 4.456, 16.15], [-0.002, 9.486, 16.112], [7.803, 7.351, 14.022], [9.535, 4.139, 11.942], [1.824, 0.174, 15.76], [0.716, 5.322, 16.098], [3.576, 7.598, 15.564], [3.782, 9.742, 16.466], [0.361, 6.92, 17.641], [6.368, 1.052, 15.916], [3.961, 3.74, 14.286], [6.894, 7.776, 16.247], [9.656, 9.815, 12.201], [1.595, 4.67, 10.952], [5.557, 2.142, 13.938]]}, "run_times": ["melt and quench of 2 cells with the learned potential PET-MAD, 64 runs (164 atoms): 2,762 to 4,802 s each on 4 vCPUs (AMD EPYC, Intel Xeon).", "r²SCAN relaxation in VASP, 128 runs (164 atoms): 996 to 7,577 s each on 16 vCPUs (AMD EPYC, Intel Xeon).", "HSE06 single point in VASP, 4 runs (164 atoms): 1,537 to 2,194 s each on 16 vCPUs (AMD EPYC, Intel Xeon)."]}